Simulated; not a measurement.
{"formula": "P4O9", "space_group": "R-3c", "property": "refractive index and optical absorption", "method": {"name": "r²SCAN+rVV10 by independent particles, moved to HSE06's gap, without excitons, local fields, phonons or spin–orbit coupling", "program": "dft", "known_error": "In our tests on three crystals of molecules or rare-gas atoms the refractive index was 6 to 9% too high, partly because their relaxed cells are denser than the measured ones."}, "notes": ["The onsets rest on HSE06's gap, which is too narrow in such crystals, and leave out excitons, which lower a real edge and so take back much of that error, or reverse it. In our two tests, that gap lay 0.3 and 0.4 eV above the measured edge of absorption.", "Coordinates of k are in the reciprocal axes of the conventional cell.", "The remaining notes are on the crystal's structure and ground state.", "In a crystal of molecules, the gap in r²SCAN+rVV10 was typically 35 to 45% narrower than by G₀W₀ in our tests."], "structure": {"cell": {"a": 9.487, "c": 24.557}, "sites": [["P", "12c", 0, 0, 0.0738], ["P", "36f", 0.059, 0.1934, 0.1718], ["O", "36f", 0.017, 0.4357, 0.6387], ["O", "36f", 0.0513, 0.1703, 0.8088], ["O", "36f", 0.0507, 0.1725, 0.1083]], "relaxed_in": "r²SCAN+rVV10", "starting_structure": "a calculated one from the Materials Project"}, "values": {"refractive_index_at_long_wavelengths": 1.67, "electronic_permittivity": 2.8, "refractive_index_at_589_nm": 1.69, "refractive_index_at_589_nm_by_polarisation": {"across c": 1.7, "along c": 1.66}, "birefringence_at_long_wavelengths": 0.041, "birefringence_at_589_nm": 0.044, "abbe_number": 60, "onset_of_direct_absorption_at_1_per_μm_eV": 7.0, "onset_above_band_gap_eV": 0.08, "onset_of_direct_absorption_at_10_per_μm_eV": 7.36, "direct_absorption_at_589_nm_per_μm": 0, "efficiency_of_an_ideal_solar_cell_0.5_μm_thick_by_direct_absorption_percent": 0.0}, "ground_state": {"method": "r²SCAN+rVV10", "program": "dft", "energy_above_hull_meV_per_atom": 48, "magnetic_order": "none"}, "notes_on_the_results": {"notes": ["Every transition is moved up by 1.08 eV, which makes the least direct gap 7.00 eV, as in HSE06. The band gap in HSE06 is 6.92 eV, and without phonons nothing is absorbed between the two.", "The transition across r²SCAN+rVV10's least direct gap, at a point near k = (0.22, 0, 0.56), is weak: its Kane energy 2|p|²/m is 0.26 eV, as a mean over polarisations (0.00 across c and 0.77 along c). The first transition at that point whose mean Kane energy is 1 eV or more lies 0.45 eV higher.", "Some polarisation reaches 1 per μm at 7.00 eV, and at 7.16 eV all of them do, a spread of 0.16 eV. By axis, it is first reached at 7.16 eV across c and 7.00 eV along c.", "Up to 14 eV, the mean ε₂, smoothed by 0.1 eV, has 5 peaks, of which the lowest in energy and the most prominent are 3.7 at 7.7 eV, 1.7 at 8.7 eV, 3.1 at 10.8 eV and 2.8 at 11.5 eV."]}, "run_times": {"this_property": ["HSE06 single point with band energies (52 atoms, 2×2×2 k-mesh, bands at 3 k-points): 41 s on 16 vCPUs (AMD EPYC).", "r²SCAN+rVV10 single point with independent-particle optics (52 atoms, 3×3×3 k-mesh, 300 bands, k·p interpolation between the k-points): 49 s on 16 vCPUs (Intel Xeon).", "r²SCAN+rVV10 single point with independent-particle optics (52 atoms, 3×3×3 k-mesh, 1 k-point for the optics, 100 empty bands): 24 s on 16 vCPUs (Intel Xeon).", "Together these used 30 vCPU-minutes."]}}